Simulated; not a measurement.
{"formula": "K2SiSeS2", "space_group": "C2/m", "property": "refractive index and optical absorption", "method": {"name": "r²SCAN+rVV10 by independent particles, moved to HSE06's gap, without excitons, local fields, phonons or spin–orbit coupling", "program": "dft", "known_error": "In our tests on 54 crystals with direct gaps over 1.2 eV, it missed the refractive index measured below the gap by 3% on average, while Abbe numbers were about a quarter too high, and absorption near the edge was often only half the measured."}, "notes": ["The onsets share the error of HSE06's gap. In our tests on 150 semiconductors to which it gave 1 to 4 eV, HSE06 missed the measured gap by 0.3 eV on average, and was up to about 1 eV too narrow in ionic ones.", "Coordinates of k are in the reciprocal axes of the conventional cell.", "The remaining notes are on the crystal's structure and ground state.", "The gap in r²SCAN+rVV10 is typically 20 to 30% too narrow, by our tests."], "structure": {"cell": {"a": 13.222, "b": 6.685, "c": 9.328, "beta": 125.61}, "sites": [["K", "4i", 0.0875, 0, 0.362], ["K", "4i", 0.32, 0, 0.2], ["Si", "4i", 0.3835, 0, 0.819], ["Se", "4i", 0.1994, 0, 0.7761], ["S", "4g", 0, 0.2578, 0], ["S", "4i", 0.3832, 0, 0.5968]], "relaxed_in": "r²SCAN+rVV10", "starting_structure": "a calculated one, made by putting other elements into a structure from the Materials Project or the Crystallography Open Database and relaxing it with the learned potential PET-OMat"}, "values": {"refractive_index_at_long_wavelengths": 1.94, "electronic_permittivity": 3.78, "refractive_index_at_589_nm": 2.0, "refractive_index_at_589_nm_by_polarisation": {"along b": 1.92, "nearly perpendicular to the ab plane": 2.02, "at 8° from a": 2.07}, "birefringence_at_long_wavelengths": 0.127, "birefringence_at_589_nm": 0.151, "abbe_number": 22, "onset_of_direct_absorption_at_1_per_μm_eV": 4.1, "onset_above_band_gap_eV": 0.57, "onset_of_direct_absorption_at_10_per_μm_eV": 4.75, "direct_absorption_at_589_nm_per_μm": 0, "efficiency_of_an_ideal_solar_cell_0.5_μm_thick_by_direct_absorption_percent": 0.1}, "ground_state": {"method": "r²SCAN+rVV10", "program": "dft", "energy_above_hull_meV_per_atom": 3, "magnetic_order": "none"}, "notes_on_the_results": {"notes": ["Every transition is moved up by 0.66 eV, which makes the least direct gap 3.58 eV, as in HSE06. The band gap in HSE06 is 3.53 eV, and without phonons nothing is absorbed between the two.", "The transition across r²SCAN+rVV10's least direct gap, at the zone-boundary point k = (1, 0, −0.5), is forbidden or nearly so: its Kane energy 2|p|²/m is under 0.01 eV. The first transition at that point whose mean Kane energy is 1 eV or more lies 1.07 eV higher.", "Direct absorption that is under 1 per μm, but can still matter in a thick piece, begins at the least direct gap of 3.58 eV.", "Some polarisation reaches 1 per μm at 3.89 eV, and at 4.42 eV all of them do, a spread of 0.54 eV. The first polarisation lies at 4° from a and the last nearly perpendicular to the ab plane, 88° apart. In between, the strongest absorption falls back to 1.9 per μm, at 4.42 eV.", "Up to 11 eV, the mean ε₂, smoothed by 0.1 eV, has a peak of 7.9 at 8.6 eV."]}, "run_times": {"this_property": ["HSE06 single point with band energies (12 atoms, 36 k-points, bands at 4 k-points): 26 s on 16 vCPUs (AMD EPYC).", "r²SCAN+rVV10 single point with independent-particle optics (12 atoms, 60 k-points, 110 bands, k·p interpolation between the k-points): 44 s on 4 vCPUs (AMD EPYC).", "r²SCAN+rVV10 single point with independent-particle optics (12 atoms, 60 k-points, 1 k-point for the optics, 26 empty bands): 31 s on 4 vCPUs (AMD EPYC).", "Together these used 12 vCPU-minutes."]}}